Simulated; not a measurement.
{"formula": "PdHfF6", "space_group": "Fm-3m", "property": "electric field gradients and quadrupole couplings", "method": {"name": "r²SCAN", "program": "dft", "known_error": "In our tests on 74 crystals, none a known magnet or with a U, 83 quadrupole couplings lay typically 10% from the measured ones, but small ones can be far off, and in four salts with nearly degenerate d orbitals Fe's Mössbauer splittings were mostly 1.6 to 3 times too large."}, "notes": ["The gradients are for atoms at rest. Vzz is the tensor's principal value of largest size. A coupling is the size of eQVzz/h, for the isotope's tabulated quadrupole moment Q (Stone, IAEA, INDC(NDS)-0833, 2021).", "Spin–orbit coupling is left out, which can move the gradients at and beside Hf. In our tests it moved some heavy elements' by next to nothing, and Bi's in Bi₂Se₃ by over half.", "The gradients are those of the magnetic state, whose order, uneven filling of the orbitals or slight distortion can give a site a gradient or an asymmetry that the structure's symmetry forbids. Where it makes a site's atoms differ, the largest is given. An NQR line leaves out the hyperfine field of that order, which would split it.", "The remaining notes are on the crystal's structure and ground state.", "With spin–orbit coupling a gap in r²SCAN is usually too narrow, so it needn't be nearer the real one than the gap without.", "r²SCAN can choose the wrong magnetic order, or give one to a crystal that really has none."], "caution": "The crystal's structure or ground state is in some doubt; see the notes after the results.", "values": {"sites": {"Pd": {"Vzz_1e21_V_per_m2": 0.0}, "Hf": {"Vzz_1e21_V_per_m2": -0.053, "asymmetry": 0.0, "isotope": "177Hf", "quadrupole_coupling_size_MHz": 4.35, "highest_NQR_line_MHz": 0.933}, "F": {"Vzz_1e21_V_per_m2": 9.54, "asymmetry": 0.0, "Vzz_axis": "along ⟨100⟩ (along its bonds to Hf and Pd)"}}}, "structure": {"cell": {"a": 8.324}, "sites": [["Pd", "4a", 0, 0, 0], ["Hf", "4b", 0.5, 0.5, 0.5], ["F", "24e", 0.26, 0, 0]], "relaxed_in": "r²SCAN", "starting_structure": "a calculated one from the Open Quantum Materials Database"}, "ground_state": {"method": "r²SCAN", "program": "dft", "energy_above_hull_meV_per_atom": 44, "magnetic_order": "antiferromagnetic"}, "notes_on_the_results": {"notes": ["Among the atoms of F, Vzz lies along 3 different directions.", "By Löwdin's projections, F's p orbital along the axis of Vzz holds 1.79 electrons, and the two across it 1.91 each on average. These counts move charge from anions to cations, so they compare only between sites with like neighbours, and to about 0.03 electron. In our tests an imbalance of under 0.2 electron followed the gradient poorly.", "The remaining notes are on the crystal's structure and ground state.", "Another structure of this formula, one built by analogy in space group R-3, lies 8 meV per atom below the crystal.", "Without a U, the gap in r²SCAN of a compound with moments on an open d shell can be several times too narrow."]}, "run_times": {"this_property": ["r²SCAN single point with electric field gradients (16 atoms, 256 k-points, spin-polarised): 14 s on 16 vCPUs (AMD EPYC).", "r²SCAN single point (16 atoms, 256 k-points, spin-polarised): 18 s on 16 vCPUs (AMD EPYC).", "Together these used 8.5 vCPU-minutes."]}}